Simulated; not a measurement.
{"material": "perovskite CaHfO₃, as a (001) film at −1% biaxial strain", "wanted": "its permittivity, soft modes and gap, as a capacitor's dielectric", "series": ["perovskite CaMO₃, as a (001) film at −1% biaxial strain: M changes", "perovskite AHfO₃, as a (001) film at −1% biaxial strain: A changes", "perovskite CaHfO₃, as a (001) film under biaxial strain: the strain changes"], "method": "Plane-wave PAW DFT in VASP 6.6.1 (a patched build, r10), at 0 K and without spin, in a neutral periodic cell, Ca₄Hf₄O₁₂. It has a cutoff of 600 eV, mostly the GW potentials, a correction for Pulay stress, and 16 k-points, moved a quarter of a step off Γ. The learned potential PET-MAD searched for distortions from 34 shaken starts, in 2 orientations, and PBEsol relaxed its lowest minimum. Each functional relaxed the atoms and the lattice itself, and went on downhill wherever a vibration at Γ was unstable, alone or with a strain, whose stiffness was taken from the learned potential. So only distortions with this cell's period were tried. The film is a bulk cell with no surfaces, which can stretch and shear out of its plane. Its strain is counted from the stress-free cell's lattice in the same functional, made cubic at its own volume, and is positive in tension. Force constants are by central differences: along all 57 directions in PBEsol, and along the soft and polar ones (11 in r²SCAN+rVV10 and 10 in the LDA) in the others, with PBEsol's between the rest. Optical permittivities and Born charges are by perturbation theory, which VASP doesn't have for meta-GGAs. So each permittivity that is labelled r²SCAN+rVV10 has that functional's structure and forces, but PBEsol's optical part and Born charges on that structure. For fields of 1 MV/cm, the atoms are relaxed at fixed strain under the field's forces on their zero-field Born charges, with the symmetry that the field leaves. Gaps are on a finer mesh through Γ. A hybrid's is for the r²SCAN+rVV10 structure, as PBEsol's gap there plus the hybrid's change from it on a coarse mesh. The dielectric-dependent hybrid is PBE0 with its share of exact exchange set to 1 over PBEsol's mean optical permittivity there.", "definitions": "Permittivities are relative and at fixed strain, for one domain with classical ions at 0 K, and have no part from moving walls, hopping defects or carriers. a, b and c are the conventional axes of the ideal perovskite structure, as this cell deforms them. Where it shears them, values along a, b and c are along the three perpendicular directions that lie nearest to them. A mean is a third of the trace. A numerical range is for every force constant being 0.1 eV/Å² stiffer or softer, and a permittivity is given as over a value where a direction that carries a dipole is too flat to resolve. The permittivity between two fields is the change in electric displacement over the change in field, each applied to the relaxed cell. An axis's soft mode is the lowest transverse vibration that gives at least a tenth of the ions' permittivity along it, or else the one that gives most. Where several give about a tenth, a slight change in the forces can change which that is. Even with no strain, a film's plane can split equal vibrations, and so their share. A negative frequency is an imaginary one. A polar distortion is one that allows a polarisation which the ions on their ideal sites wouldn't, and may be only a dopant's off-centring. Shifts are from the nearest ideal sites, less the anions' mean shift. Their polarisation has no part from the electrons, and includes that of the atoms that move around a dopant or vacancy, which isn't ferroelectricity. Space groups hold within 0.012 Å, and coordinations are Hoppe's effective ones. A cell's framework is the bonds of the cations on Hf's sites, up to 1.3 times each one's mean length. The cell counts as its phase while it keeps most of the ideal framework's bonds, gains few others, and keeps roughly its shape, so it may be tilted, distorted, or rebuilt around a dopant.", "known_errors": ["Against measurements, where the first method is judged by marks that were set beforehand. In these checks alone, a cell with any polar distortion counts as having a 1/ε of 0, since none of the measured crystals is ferroelectric.", "1/ε of zirconates, hafnates, scandates and like perovskites at room temperature, in r²SCAN+rVV10, PBEsol and the LDA: 22 values are off by a mean 10%, 13% and 11%, or with signs −2.5%, −8% and −2.3% (mark 20%). That passes.", "1/ε between undoped oxides or their axes, in r²SCAN+rVV10, PBEsol and the LDA: 20 changes are off by 23%, 24% and 26% of their mean size (mark 50%); the sign is right in 20, 20 and 20 of 20 (mark 80%). That passes. Scored again afterwards, with each polar cell's own permittivity: 20 changes are off by 24%, 26% and 26% of their mean size; the sign is right in 20, 19 and 20 of 20.", "Anatase's soft mode under strain, with no measurement on strained rutile, in r²SCAN+rVV10, PBEsol and the LDA: 3 changes are off by 113%, 121% and 62% of their mean size (mark 50%); the sign is right in 3, 3 and 3 of 3 (mark 100%). That misses.", "The permittivity in a field has no check against measurements for such oxides.", "Undoped oxides' soft modes at room temperature, in r²SCAN+rVV10, PBEsol and the LDA: 11 values are off by a mean 17%, 27% and 15%, or with signs −14%, −27% and −9% (mark 15%). That misses.", "Lattice constants from rutile to RuO₂, IrO₂ and SnO₂, in r²SCAN+rVV10, PBEsol and the LDA: 6 changes are off by 10%, 17% and 16% of their mean size (mark 20%); the sign is right in 6, 6 and 6 of 6 (mark 100%). That passes.", "Undoped oxides' lattice constants at room temperature, in r²SCAN+rVV10, PBEsol and the LDA: 12 values are off by a mean 0.2%, 0.3% and 1.2%, or with signs −0.2%, −0.3% and −1.2% (mark 0.5%). That passes.", "Undoped oxides' optical permittivity, which for the first method is PBEsol's on its structure, in r²SCAN+rVV10, PBEsol and the LDA: 7 values are off by a mean 15%, 16% and 15%, or with signs 15%, 16% and 15% (mark 10%). That misses.", "Undoped oxides' gaps, mostly optical ones, in HSE06, the dielectric-dependent hybrid, r²SCAN+rVV10, PBEsol and the LDA: 18 values are off by a mean 8%, 6%, 29%, 42% and 40%, or with signs −2.6%, 3.0%, −29%, −42% and −40% (mark 10%); 11 changes are off by 38%, 20%, 38%, 48% and 43% of their mean size (mark 50%); the sign is right in 10, 11, 10, 9 and 10 of 11 (mark 80%). That passes.", "A ferroelectric cell's permittivity is that of one frozen domain. So a dopant or strain that makes it more polar can lower it here, and yet raise it at room temperature, by bringing the Curie point nearer. No such permittivity has a check against measurements.", "A finer k-mesh moved a soft mode's force constant by up to 0.1 eV/Å² in rutile, anatase and SrTiO₃, which is about 3% of a permittivity of 100, and 30% of one of 1,000. Equivalent axes can differ by as much. Four cases were repeated whole on finer meshes, which moved their gaps by under 1%.", "In the first 63 repeats in Quantum ESPRESSO, with other potentials, PBEsol's 1/ε differed by a median 3%. Soft crystals differed more: KTaO₃'s permittivity was about 330 here and 2,500 there, and BaO's 109 and 75.", "The learned potential slightly favours polar forms. Of the first 135 cells that were searched again from another seed, two ended lower, by 1 and 4 meV per formula unit. "], "static_permittivity_normal_to_the_film": {"r²SCAN+rVV10": 24.9, "PBEsol": 27.3, "LDA": 25.6}, "static_permittivity_along_a_b_c": {"r²SCAN+rVV10": [20.7, 31.3, 24.9], "PBEsol": [22.3, 35.9, 27.3], "LDA": [21.0, 34.5, 25.6]}, "mean_static_permittivity": {"r²SCAN+rVV10": 25.6, "PBEsol": 28.5, "LDA": 27.0}, "optical_permittivity_along_a_b_c": {"PBEsol on the r²SCAN+rVV10 structure": [4.46, 4.39, 4.48], "PBEsol": [4.46, 4.39, 4.48], "LDA": [4.5, 4.41, 4.52]}, "normal to the film": {"static_permittivity's_numerical_range": {"r²SCAN+rVV10": [24.5, 25.4], "PBEsol": [26.8, 27.9], "LDA": [25.2, 26.1]}, "permittivity_between_fields_of_±1_MV_per_cm": {"r²SCAN+rVV10": 24.8, "PBEsol": 27.4, "LDA": 25.6}, "polarisation_gained_in_each_field_uC_per_cm2": {"r²SCAN+rVV10": [2.11, 2.11], "PBEsol": [2.33, 2.33], "LDA": [2.18, 2.18]}, "energy_stored_in_each_field_J_per_cm3": {"r²SCAN+rVV10": [1.05, 1.05], "PBEsol": [1.16, 1.16], "LDA": [1.09, 1.09]}}, "soft_mode_along_a_b_c_per_cm": {"r²SCAN+rVV10": [198, 93, 198], "PBEsol": [187, 88, 111], "LDA": [192, 90, 113]}, "its_share_of_the_ions'_permittivity": {"r²SCAN+rVV10": [0.19, 0.15, 0.24], "PBEsol": [0.23, 0.18, 0.1], "LDA": [0.24, 0.18, 0.1]}, "the_cell's_lowest_and_highest_optical_vibration_per_cm": {"PBEsol": [82, 802]}, "gap_eV": {"r²SCAN+rVV10": 5.05, "PBEsol": 4.44, "LDA": 4.41, "HSE06": 6.17, "dielectric-dependent hybrid": 6.69}, "dielectric-dependent_hybrid's_share_of_exact_exchange": 0.225, "space_group": {"r²SCAN+rVV10": "P2_1/m", "PBEsol": "P2_1/m", "LDA": "P2_1/m"}, "a_b_c_A": {"r²SCAN+rVV10": [3.937, 3.937, 4.005], "PBEsol": [3.935, 3.935, 4.003], "LDA": [3.898, 3.898, 3.968]}, "angles_deg": {"r²SCAN+rVV10": [90.0, 91.9, 90.0], "PBEsol": [90.0, 91.9, 90.0], "LDA": [90.0, 92.0, 90.0]}, "volume_per_formula_unit_A3": {"r²SCAN+rVV10": 62.03, "PBEsol": 61.93, "LDA": 60.25}, "mean_polar_shift_of_Hf_along_a_b_c_A": {"r²SCAN+rVV10": [0.0, 0.0, 0.0], "PBEsol": [0.0, 0.0, 0.0], "LDA": [0.0, 0.0, 0.0]}, "mean_angle_at_the_anions_that_join_octahedra_deg": {"r²SCAN+rVV10": 145.6, "PBEsol": 145.3, "LDA": 144.4}, "as_a_film": {"normal_along_a_b_c": [0.02, 0.0, 1.0], "mean_stress_in_the_plane_GPa": {"r²SCAN+rVV10": -3.6, "PBEsol": -3.5, "LDA": -3.6}, "energy_over_the_stress-free_cell_meV_per_formula_unit": {"r²SCAN+rVV10": 14.1, "PBEsol": 13.3, "LDA": 13.4}}, "what_explains_them_in_r²SCAN+rVV10": {"by_element": {"Ca": {"mean_bond_A": 2.427, "shortest_bond_A": 2.299, "coordination": 6.4, "largest_shift_A": 0.31, "mean_PBEsol_born_charge_along_a_b_c_e": [2.44, 2.35, 2.46]}, "Hf": {"mean_bond_A": 2.072, "shortest_bond_A": 2.061, "coordination": 6.0, "largest_shift_A": 0.0, "mean_PBEsol_born_charge_along_a_b_c_e": [5.65, 5.56, 5.6]}, "O": {"largest_shift_A": 0.64, "mean_PBEsol_born_charge_along_a_b_c_e": [-2.7, -2.64, -2.69]}}, "framework's_bonds": {"ideal": 24, "lost": 0, "new": 0}, "valence_edge": {"over_the_mean_potential_at_the_oxygen_cores_eV": 121.51, "elements'_shares": {"O": 0.94, "Hf": 0.05}}, "conduction_edge": {"over_the_mean_potential_at_the_oxygen_cores_eV": 126.56, "elements'_shares": {"Hf": 0.84, "Ca": 0.08, "O": 0.08}}}, "changes": {"from": "perovskite CaHfO₃, as a (001) film at 0% biaxial strain", "1000 over the static permittivity normal to the film": {"r²SCAN+rVV10": -2.5, "PBEsol": -2.5, "LDA": -2.7, "methods_agree_on_the_sign": "yes"}, "1000 over the mean static permittivity": {"r²SCAN+rVV10": 2.4, "PBEsol": 2.7, "LDA": 2.5, "methods_agree_on_the_sign": "yes"}, "the permittivity between fields of ±1 MV/cm normal to the film": {"r²SCAN+rVV10": 1.4, "PBEsol": 1.8, "LDA": 1.7, "methods_agree_on_the_sign": "yes"}, "the gap, in eV": {"r²SCAN+rVV10": 0.0, "PBEsol": -0.01, "LDA": -0.02, "HSE06": 0.0, "dielectric-dependent hybrid": 0.0, "methods_agree_on_the_sign": "too close to tell"}}, "r²SCAN+rVV10_structure": {"cell_A": [[3.806, 0.0, 4.003], [-4.067, 0.0, 4.003], [0.0, -7.873, 0.0]], "fractional_positions": {"Ca": "0.0113 0.0521 0.5000; 0.9887 0.9479 0.0000; 0.4850 0.5521 0.5000; 0.5150 0.4479 0.0000", "Hf": "0.0000 0.5000 0.7500; 0.0000 0.5000 0.2500; 0.5000 0.0000 0.7500; 0.5000 0.0000 0.2500", "O": "0.8923 0.4626 0.5000; 0.1077 0.5374 0.0000; 0.3028 0.2998 0.6919; 0.6074 0.9576 0.5000; 0.3028 0.2998 0.3081; 0.3926 0.0424 0.0000; 0.1978 0.7995 0.6955; 0.1978 0.7995 0.3045; 0.8022 0.2005 0.8045; 0.6972 0.7002 0.8081; 0.8022 0.2005 0.1955; 0.6972 0.7002 0.1919"}}, "run_times": ["a search with the learned potential PET-MAD, 2 runs (20 atoms): 48 to 56 s each on 16 vCPUs (AMD EPYC, Intel Xeon).", "PBEsol relaxation in VASP, 4 runs (20 atoms): 111 to 194 s each on 16 vCPUs (AMD EPYC).", "PBEsol forces on displaced atoms in VASP, 5 runs (20 atoms): 459 to 761 s each on 16 vCPUs (AMD EPYC, Intel Xeon).", "r²SCAN+rVV10 relaxation in VASP, 2 runs (20 atoms): 544 to 703 s each on 16 vCPUs (AMD EPYC, Intel Xeon).", "PBEsol permittivity and Born charges by perturbation theory in VASP, 3 runs (20 atoms): 519 to 733 s each on 16 vCPUs (AMD EPYC).", "r²SCAN+rVV10 forces on displaced atoms in VASP, 6 runs (20 atoms): 436 to 767 s each on 16 vCPUs (AMD EPYC, Intel Xeon).", "r²SCAN+rVV10 relaxation under constant forces in VASP (20 atoms): 1,614 s on 16 vCPUs (AMD EPYC).", "r²SCAN+rVV10 levels on a fine mesh in VASP (20 atoms): 220 s on 16 vCPUs (Intel Xeon).", "PBEsol relaxation under constant forces in VASP (20 atoms): 153 s on 16 vCPUs (AMD EPYC).", "PBEsol levels on a fine mesh in VASP, 3 runs (20 atoms): 193 to 206 s each on 16 vCPUs (AMD EPYC).", "LDA relaxation in VASP, 2 runs (20 atoms): 166 to 231 s each on 16 vCPUs (AMD EPYC).", "LDA forces on displaced atoms in VASP, 3 runs (20 atoms): 153 to 471 s each on 16 vCPUs (AMD EPYC).", "LDA permittivity and Born charges by perturbation theory in VASP (20 atoms): 466 s on 16 vCPUs (AMD EPYC).", "LDA relaxation under constant forces in VASP (20 atoms): 167 s on 16 vCPUs (AMD EPYC).", "LDA levels on a fine mesh in VASP (20 atoms): 208 s on 16 vCPUs (AMD EPYC).", "HSE06 single point in VASP, 2 runs (20 atoms): 374 to 391 s each on 32 vCPUs (AMD EPYC, Intel Xeon).", "dielectric-dependent hybrid single point in VASP (20 atoms): 304 s on 32 vCPUs (AMD EPYC)."]}